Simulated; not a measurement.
{"material": "amorphous Al₄₈Ge₄₀Zr₁₂ oxide", "nominal_atomic_percent": {"Al": 17.39, "Ge": 14.49, "O": 63.77, "Zr": 4.35}, "how_its_cells_were_made": "The learned potential PET-MAD-S 1.6 cooled 6 melts of about 101 atoms (starting temperature 3200 to 3600 K) at 70 to 79 K/ps, with its pressure corrected to DFT's, to 45% of their starting temperature, and then to 300 K in a few ps. VASP, in r²SCAN+rVV10 without spin, then relaxed each glass's atoms and volume at 0 K. Springs kept the hot anions from pairing. So fast a quench leaves more disorder than a real glass has, and the composition may really crystallise or unmix.", "cells": 6, "density": {"method": "The volume that VASP's r²SCAN+rVV10 gave after the learned potential's quench.", "known_error": "It was 4% from the measured density (root mean square) in 45 oxide glasses and dense films.", "g_per_cm3": 4.12}, "thermal_conductivity": {"method": "Calculated by the harmonic theory of Allen and Feldman, in r²SCAN+rVV10 without spin, by our plane-wave PAW DFT code. That relaxed each cell's atoms again at its volume, to 0.003 eV/Å, and found its force constants by perturbation theory, at 500 eV and Γ. They were interpolated to 4×4×4 wavevectors, with the long-ranged forces of the Born charges. A mode's diffusivity sums its couplings to the others by the heat flux, and we gave that sum's delta function a Gaussian's standard deviation of 1.3 to 1.4 meV, which is four spacings of the lower half of the modes. The modes have Bose–Einstein statistics, and the structure is frozen at every temperature. Anharmonicity, the long free paths of sound waves, any electrons' heat and a film's interfaces are left out.", "known_error": "It usually reads low, and it failed its check on films. For about 55 bulk oxide glasses at room temperature, it gave a median 0.8 of the measured value, and 0.65 to 1.1 for eight in ten. About a quarter of those were measured as diffusivities, which we multiplied by our own heat capacities. For 19 oxide and nitride films the median was 0.8 too, but that range was 0.5 to 1.6, and it predicted the changes between one laboratory's films no better than assuming none. In–Zn and In–Ga–Zn oxides read 0.45 to 0.75, and no oxide of Hf or Zr could be checked. Other temperatures are nearly unchecked, and the cold values can be much lower still, as Si₃N₄'s was at 100 K.", "numerical_tests": "In tests on three to fourteen oxide cells each, other k-points, a higher cutoff or HSE06 moved the value at 300 K by under 2%. Twice the atoms moved Al₂O₃'s by 2%, and SiO₂'s by −1 ± 8%. VASP's force constants, with our own sum, agreed within 3% in two cells.", "cautions": ["Some of these results are doubtful; see the notes after them."], "at_300_k_w_per_m_k": 0.968, "its_standard_error_over_the_cells": 0.02, "by_cell_at_300_k_w_per_m_k": {"1": 1.05, "2": 0.962, "3": 1.0, "4": 0.918, "5": 0.92, "6": 0.955}, "thermal_diffusivity_at_300_k_mm2_per_s": 0.406, "by_temperature_w_per_m_k": {"100 K": 0.443, "150 K": 0.641, "200 K": 0.785, "250 K": 0.891, "300 K": 0.968, "400 K": 1.07, "500 K": 1.13, "600 K": 1.16}, "notes_on_the_results": {"cautions": ["In cell 5, some interpolated modes away from Γ are imaginary, and are left out."]}}, "minimum_thermal_conductivity": {"method": "Cahill and Pohl's formula, for comparison, with the speeds of sound from Voigt's averages of VASP's r²SCAN+rVV10 elastic constants. For those a learned potential proposed how the ions follow a strain.", "known_error": "For about 75 oxides and nitrides, the value at 300 K was a median 1.0 times the measured one, and 0.7 to 1.6 for eight in ten. Such cells' Young's moduli average about a fifth under the measured ones, so the speeds are probably a tenth low.", "longitudinal_and_transverse_speeds_km_per_s": [6.13, 3.43], "at_300_k_w_per_m_k": 1.2, "at_high_temperature_w_per_m_k": 1.4}, "thermodynamics": {"method": "Our harmonic sums over the same r²SCAN+rVV10 modes of our DFT code, at constant volume.", "known_error": "They weren't checked against measurements. They leave out anharmonicity, expansion, the glass transition and the configurational entropy.", "heat_capacity_j_per_g_k": {"100 K": 0.2, "150 K": 0.325, "200 K": 0.43, "250 K": 0.513, "300 K": 0.579, "400 K": 0.668, "500 K": 0.722, "600 K": 0.756}, "vibrational_entropy_at_300_k_j_per_k_and_mole_of_atoms": 15.7, "zero_point_energy_mev_per_atom": 83.4}, "vibrations": {"method": "Our sums over the same harmonic r²SCAN+rVV10 modes and Allen–Feldman diffusivities of our DFT code, with the cells pooled. A participation ratio is 1 where all atoms share a mode's energy equally.", "known_error": "They weren't checked against measurements. In four cells of various glasses, VASP's wavenumbers agreed within about 5 cm⁻¹ (root mean square). So small a cell describes the lowest band poorly, and overstates a localised mode's participation ratio.", "columns": ["per cent of the modes", "their mean diffusivity in mm²/s", "per cent of the conductivity at 300 K", "their mean participation ratio at Γ", "per cent of the infrared intensity at Γ, by the Born charges of every cell"], "by_wavenumber_per_cm": {"0 to 100": [4.8, 0.826, 14.1, 0.31, 0.5], "100 to 200": [14.1, 0.527, 25.7, 0.37, 2.8], "200 to 300": [16.2, 0.431, 22.5, 0.45, 7.5], "300 to 400": [13.8, 0.369, 14.7, 0.44, 11.7], "400 to 500": [11.7, 0.309, 9.0, 0.37, 13.3], "500 to 600": [10.6, 0.266, 5.9, 0.33, 15.0], "600 to 700": [8.8, 0.229, 3.5, 0.27, 16.4], "700 to 800": [7.8, 0.231, 2.4, 0.21, 18.1], "800 to 900": [8.0, 0.202, 1.7, 0.17, 9.5], "900 to 1000": [3.6, 0.155, 0.5, 0.09, 4.1], "1000 to 1100": [0.7, 0.044, 0.0, 0.02, 1.1]}}, "dielectric_response": {"method": "Perturbation theory in r²SCAN+rVV10 by our DFT code, on a shifted 2×2×2 mesh, with the ions' part from the harmonic modes at Γ. One soft mode can dominate that part in a cell, so these are medians over every cell.", "known_error": "These weren't themselves checked against measurements. In 356 oxide cells both constants were a median 2% above those of a method in VASP, whose static constant erred by about 25% against measured oxides. That one was 1.6 to 1.8 times too high for five of nine films with much La or Zr, and only 0.4 to 0.6 of the four highest measured constants, those of Nb₂O₅, SrTa₂O₆, LaLuO₃ and a bismuth borate.", "electronic_dielectric_constant": 3.2, "static_dielectric_constant": 9.97, "mean_born_charges_e": {"Al": 2.89, "Ge": 3.47, "O": -1.91, "Zr": 4.72}}, "run_times": ["r²SCAN+rVV10 relaxation, perturbation theory with a field and Allen–Feldman sums in our DFT code, 6 runs (97 to 102 atoms): 440 to 589 s each on 16 vCPUs (AMD EPYC)."]}